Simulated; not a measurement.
{"formula": "Mg3CuAu6", "space_group": "P2_1/m", "property": "plasma frequency and Fermi velocity", "method": {"name": "r²SCAN", "program": "The DFT code and BoltzTraP2 26.3.1", "known_error": "In our tests on 28 metals, its plasma frequencies missed the measured ones by 13% in the median and were mostly too high, most of all in the magnets Fe and FeSn, at 1.7 and 2.6 times the measured."}, "notes": ["BoltzTraP2 interpolated the bands from 9920 irreducible k-points. The sums over the Fermi surface are at 300 K, without spin–orbit coupling. The plasma frequency is Drude's, unscreened. All electrons are taken to have one mean free path λ, which isn't calculated. Correlations that make electrons heavier are left out."], "structure": {"cell": {"a": 7.706, "b": 4.666, "c": 10.086, "beta": 111.73}, "sites": [["Mg", "2e", 0.0557, 0.25, 0.3852], ["Mg", "2e", 0.2773, 0.25, 0.9902], ["Mg", "2e", 0.8494, 0.25, 0.7771], ["Cu", "2e", 0.456, 0.25, 0.5741], ["Au", "2e", 0.1519, 0.25, 0.677], ["Au", "2e", 0.369, 0.25, 0.2956], ["Au", "2e", 0.5491, 0.25, 0.8559], ["Au", "2e", 0.6697, 0.25, 0.1662], ["Au", "2e", 0.7503, 0.25, 0.4836], ["Au", "2e", 0.9755, 0.25, 0.0787]], "relaxed_in": "r²SCAN", "starting_structure": "a calculated one from the Alexandria database"}, "values": {"plasma_frequency_eV": 5.94, "rms_fermi_velocity_1e5_m_per_s": 9.33, "resistivity_times_mean_free_path_1e-16_ohm_m2": 13.8, "lowest_plasma_frequency_eV": 4.81, "highest_plasma_frequency_eV": 7.12, "resistivity_times_mean_free_path_along_best_axis_1e-16_ohm_m2": 9.98, "resistivity_times_mean_free_path_along_worst_axis_1e-16_ohm_m2": 20.0}, "ground_state": {"method": "r²SCAN", "program": "dft", "energy_above_hull_meV_per_atom": 18, "magnetic_order": "none"}, "notes_on_the_results": {"notes": ["The plasma frequency is 7.12 eV along b, 5.65 at 7° from [101] and 4.81 at 10° from [10−1], with a root mean square of 5.94. On their own k-mesh, these sums have 0.26 states per eV and atom at the Fermi level.", "The resistivity times λ is 9.98 × 10⁻¹⁶ Ω m² along b, 14.8 at 5° from [101] and 20.0 at 11° from [10−1], with a harmonic mean of 13.8."]}, "run_times": {"this_property": ["r²SCAN single point with band energies, 34 runs (20 atoms, 140 k-points): from 12 s (bands at 74 k-points) to 2.8 min (bands at 320 k-points) on 16 vCPUs, summing to 38 min.", "BoltzTraP2, band interpolation and Boltzmann transport, 4 runs (20 atoms, 11 bands): from 9 s (74 irreducible k-points) to 14 s (1,239 irreducible k-points) on 4 vCPUs (Intel Xeon), summing to 44 s.", "BoltzTraP2, band interpolation and Boltzmann transport, 2 runs (20 atoms, 11 bands): 40 s (3,422 irreducible k-points) and 4.8 min (9,920 irreducible k-points) on 32 vCPUs (Intel Xeon).", "Together these used 13 vCPU-hours."]}}